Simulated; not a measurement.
{"title": "Diffusion of Cu through W, by vacancies", "series": ["Cu in elemental metals, on the host's site", "Guests in W, on the host's site"], "method": "Plane-wave PAW DFT in our DFT code, in a neutral periodic cell of the ideal crystal, of fixed size, at 0 K, with no zero-point energy or spin–orbit coupling. The learned potential PET-OMat-S 1.0 proposed starting structures, and gives none of the values. r²SCAN relaxed them with quicker settings: a 2×2×2 k-mesh, a smearing of 0.2 eV, coarser grids, larger cores for a host's late metals, and plane waves that fade out around 390 eV. r²SCAN's energies are single points at those structures, on a 5×5×5 mesh (interpolated from a coarser one) with that cutoff at 450 eV and a search for lower electronic and magnetic states, and are extrapolated from a smearing of 0.1 eV to none. PBEsol, RPBE and optB86b-vdW gave single points on the coarse mesh, with spin only where r²SCAN has moments and with those structures stretched to each one's own lattice, and take r²SCAN's correction for the mesh.", "search": "The potential found 3 forms and tried 17 paths between them. r²SCAN then made 4 relaxations, screened the saddles that could matter by single points, and made 3 climbing-image elastic bands, from bent starts. No saddle's vibrations were calculated. The search allows one vacancy, within 5.0 Å of the guest, and at most one host atom on a wrong site, so it leaves out clusters of vacancies. This is diffusion through the perfect lattice, while in a real film grain boundaries are often much faster.", "definitions": "The migration barrier is the highest saddle of the lowest path found on which the guest can travel without end, over the defect's lowest form. The pair has to travel as a whole, so the vacancy must also get round the guest, or leave it and come back. A binding energy is positive where the two attract. The activation energies are the highest saddle over the lone guest on its site, with and without the cost of making the vacancy, and hold at low temperature while few guests are paired. But where a vacancy costs less than the binding energy, most guests on these sites are paired in equilibrium, so the one with equilibrium vacancies counts from the pair, and equals the migration barrier. Clusters aren't allowed for. A guest that prefers another sort of site has to pay that difference too. A removed host atom joins the host. A relaxation volume is by how much the defect would swell a free crystal, and directions are on the conventional cell's three axes.", "known_errors": "Against measurements, the main method's activation energies were 7% off on average (0.23 eV, and at worst 32% too low, for Pt in Pt) for self-diffusion in 9 metals, and 6% off on average (0.22 eV, and at worst 17% too high, for Al in Zr) for 14 solutes in Ni, W, Ti and Zr. Differences between guests in one host were off by 0.28 eV, which is 74% of their mean size, and 10 of the 11 over 0.3 eV had the right sign. That misses our mark for the differences. The barrier wasn't checked apart from the other terms. In tests, a final mesh 1.6 times as dense moved 9 barriers by 0.01 eV on average (0.4% of their size, and 0.03 eV at most), and 21 vacancies' formation energies by 0.03 eV on average (1.4% of their size, and 0.13 eV at most). Cells of twice the size moved 14 barriers by 0.09 eV on average (3.0% of their size, and 0.39 eV at most), and 12 vacancies' formation energies by 0.07 eV on average (2.3% of their size, and 0.29 eV at most). VASP in our DFT code's place moved 7 barriers by 0.01 eV on average (0.3% of their size, and 0.02 eV at most), and 4 vacancies' formation energies by 0.01 eV on average (0.3% of their size, and 0.02 eV at most). The search can miss a lower path or form. Of 53 routes that a test searched again, twice as hard and with other potentials, 4 ended with a saddle or a resting form over 0.1 eV lower, and 2 with one that much higher, by up to 23% of the barrier. Binding energies are less sure in proportion. The denser mesh moved 7 of them by 0.03 eV on average (9% of their size, and 0.06 eV at most), and the larger cells moved 10 by 0.04 eV (10%, and 0.14 eV at most).", "host": {"name": "W", "structure": "body-centred cubic", "space_group": "Im-3m (229)", "r²SCAN lattice constants, Å": [3.169, 3.169, 3.169], "r²SCAN bulk modulus, GPa": 319, "supercell": "108 sites, at least 13.44 Å from their images"}, "values": {"migration barrier, eV": {"r²SCAN": 1.94, "PBEsol": 1.79, "RPBE": 1.75, "optB86b-vdW": 1.77}, "vacancy's formation energy, eV": {"r²SCAN": 3.61, "PBEsol": 3.42, "RPBE": 3.24, "optB86b-vdW": 3.28}, "activation energy with equilibrium vacancies, eV": {"r²SCAN": 5.3, "PBEsol": 4.99, "RPBE": 4.75, "optB86b-vdW": 4.85}, "binding energy of the lowest pair, eV": {"r²SCAN": 0.26, "PBEsol": 0.22, "RPBE": 0.24, "optB86b-vdW": 0.2}, "activation energy at a fixed concentration of vacancies, eV": {"r²SCAN": 1.69, "PBEsol": 1.57, "RPBE": 1.51, "optB86b-vdW": 1.57}, "r²SCAN binding energy of a pair 4.48 Å apart, partly with the quicker settings, eV": -0.05, "the path's highest hop that moves the guest": {"in which": "the guest moves 2.43 Å", "its top over the lowest pair, eV": {"r²SCAN": 0.58, "PBEsol": 0.46, "RPBE": 0.46, "optB86b-vdW": 0.42}}, "directions": "That barrier is for travel in all three dimensions.", "agreement": "r²SCAN, PBEsol, RPBE and optB86b-vdW put the migration barrier from 1.75 to 1.94 eV, a spread of 10% of r²SCAN's value."}, "rates": {"about": "Each is log₁₀ of a rate in s⁻¹, as ν exp(−E/kT) with that functional's energy. ν is 2.7 THz, the frequency in a sine-shaped well of the limiting hop's r²SCAN height, length and mass. That leaves out the entropy and the number of equivalent hops, which can add two or more decades, and an error of 0.1 eV is 0.75 decades at 400 °C.", "one pair's passages over the highest saddle": {"100 °C": {"r²SCAN": -13.8, "PBEsol": -11.8, "RPBE": -11.3, "optB86b-vdW": -11.5}, "400 °C": {"r²SCAN": -2.1, "PBEsol": -1.0, "RPBE": -0.7, "optB86b-vdW": -0.9}, "800 °C": {"r²SCAN": 3.3, "PBEsol": 4.0, "RPBE": 4.2, "optB86b-vdW": 4.1}}, "one guest atom's, with equilibrium vacancies": {"100 °C": {"r²SCAN": -59.1, "PBEsol": -54.9, "RPBE": -51.8, "optB86b-vdW": -53.0}, "400 °C": {"r²SCAN": -27.2, "PBEsol": -24.9, "RPBE": -23.2, "optB86b-vdW": -23.9}, "800 °C": {"r²SCAN": -12.4, "PBEsol": -11.0, "RPBE": -9.9, "optB86b-vdW": -10.3}}}, "the lowest form, in r²SCAN": {"form": "The guest is on a site of W, 0.16 Å from its centre. Empty site: W (2.6 Å from the guest).", "guest's nearest atoms' distances, Å": {"W": [2.7, 2.7, 2.7, 2.77, 2.78, 2.78, 2.9, 3.02, 3.03, 3.03, 3.23, 3.23, 3.23]}, "guest's Bader charge, e": -0.23, "guest's Bader volume, Å³": 13.4, "guest's moment, μB": 0.0, "relaxation volume, Å³": -8.1, "atoms around the guest (x y z from it, Å)": "W -1.50 1.67 -1.50; W -1.50 -1.50 1.67; W 1.67 -1.50 -1.50; W -1.48 1.66 1.66; W 1.66 1.65 -1.49; W 1.66 -1.49 1.66; W 1.68 1.67 1.67; W -3.01 0.06 0.06; W 0.07 0.07 -3.02; W 0.07 -3.03 0.07; W 0.10 3.22 0.09; W 0.10 0.09 3.23; W 3.23 0.09 0.09"}, "the highest saddle, in r²SCAN": {"on a hop in which": "an atom of W moves 2.65 Å", "that atom's nearest atoms' distances, Å": {"W": [2.62, 2.62, 2.72, 2.72, 2.72, 3.17, 3.29, 3.3], "Cu": [2.65]}, "guest's nearest atoms' distances, Å": {"W": [2.65, 2.67, 2.71, 2.71, 2.76, 2.77, 2.8, 2.81, 3.04, 3.05, 3.08, 3.19, 3.19]}, "guest's Bader charge, e": -0.31, "guest's Bader volume, Å³": 12.7, "guest's moment, μB": 0.0, "relaxation volume, Å³": -8.1, "atoms around the guest (x y z from it, Å)": "W 0.58 -2.52 0.58; W 1.55 1.53 1.55; W 1.55 1.52 -1.63; W -1.63 1.52 1.55; W -1.57 -1.64 -1.57; W -1.63 1.53 -1.63; W -1.68 -1.62 1.56; W 1.56 -1.62 -1.68; W 3.03 -0.10 -0.02; W -0.02 -0.10 3.04; W -0.05 3.08 -0.05; W -3.18 -0.05 -0.05; W -0.05 -0.05 -3.19"}, "path": {"about": "Energies here are r²SCAN's with the quicker settings, over form A, which is the lowest with the final ones. These hops can be repeated without end, and each round advances the guest by 1.58 Å along [0 0 1] on average.", "forms": {"A": {"energy, eV": 0.0, "form": "The guest is on a site of W, 0.16 Å from its centre. Empty site: W (2.6 Å from the guest)."}, "B": {"energy, eV": 0.49, "form": "The guest is on a site of W, 0.02 Å from its centre. Empty site: W (3.1 Å from the guest)."}}, "hops": [{"from": "A", "to": "B", "in which": "an atom of W moves 2.65 Å", "top, eV": 1.89}, {"from": "B", "to": "A", "in which": "an atom of W moves 2.65 Å", "top, eV": 1.89}, {"from": "A", "to": "A", "in which": "the guest moves 2.43 Å", "top, eV": 0.54}]}, "run_times": ["r²SCAN relaxation of the perfect supercell, in our DFT code (108 atoms): 88 s on 16 vCPUs (AMD EPYC).", "r²SCAN single points at the full cutoff, on the fine mesh with a search for lower electronic states, and on the coarse mesh, in our DFT code, 2 runs (107 to 108 atoms): 476 to 497 s each on 32 vCPUs (AMD EPYC).", "single points in PBEsol, RPBE, optB86b-vdW, in our DFT code, 4 runs (107 to 108 atoms): 181 to 912 s each on 8 vCPUs (AMD EPYC).", "relaxations of a reference crystal or molecule in each functional, in our DFT code, 4 runs (1 atoms): 5 to 11 s each on 8 vCPUs (AMD EPYC).", "a search for forms and paths with the learned potential PET-OMat-S 1.0, which only proposes structures (107 atoms): 153 s on 8 vCPUs (Intel Xeon).", "a stretch of the search for the lowest path, which is many r²SCAN relaxations and elastic bands, in our DFT code (107 atoms): 1,437 s on 16 vCPUs (AMD EPYC).", "r²SCAN single points at the full cutoff, on the fine mesh with a search for lower electronic states, and on the coarse mesh, in our DFT code, 5 runs (107 to 108 atoms): 812 to 1,018 s each on 16 vCPUs (AMD EPYC).", "a search for single sites' forms with the learned potential PET-OMat-S 1.0, which only proposes structures, 2 runs (107 to 108 atoms): 55 to 94 s each on 4 vCPUs (AMD EPYC).", "r²SCAN relaxations of one site, in our DFT code, 2 runs (107 to 108 atoms): 96 to 191 s each on 8 vCPUs (AMD EPYC)."]}